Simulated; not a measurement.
{"formula": "PbCd2O4", "space_group": "Pbam", "property": "electric field gradients and quadrupole couplings", "method": {"name": "r²SCAN", "program": "dft", "known_error": "In our tests on 74 crystals, 83 quadrupole couplings of various elements lay typically 10% from the measured ones, and within 25% four times in five, though small ones can be far off."}, "notes": ["The gradients are for atoms at rest. Vzz is the tensor's principal value of largest size. A coupling is the size of eQVzz/h, for the isotope's tabulated quadrupole moment Q (Stone, IAEA, INDC(NDS)-0833, 2021). A site's number counts its element's sites in the structure's order.", "Spin–orbit coupling is left out, which can move the gradients at and beside Pb. In our tests it moved some heavy elements' by next to nothing, and Bi's in Bi₂Se₃ by over half.", "We haven't compared a gradient at Pb with measurement, so the known error doesn't cover it.", "The remaining notes are on the crystal's structure and ground state.", "The gap of an oxide of Zn, Cd, In or tetravalent Sn in r²SCAN is often half the real one."], "caution": "Some of these results are doubtful; see the notes after them.", "structure": {"cell": {"a": 5.69, "b": 9.955, "c": 3.314}, "sites": [["Pb", "2a", 0, 0, 0], ["Cd", "4h", 0.0641, 0.3228, 0.5], ["O", "4g", 0.1395, 0.7988, 0], ["O", "4h", 0.2477, 0.038, 0.5]], "relaxed_in": "r²SCAN", "starting_structure": "a calculated one from the Materials Project"}, "values": {"sites": {"Pb": {"Vzz_1e21_V_per_m2": 17.3, "asymmetry": 0.85}, "Cd": {"Vzz_1e21_V_per_m2": -5.09, "asymmetry": 0.3}, "O1": {"Vzz_1e21_V_per_m2": 4.46, "asymmetry": 0.15, "Vzz_axis": "towards a neighbouring Pb", "isotope": "17O", "quadrupole_coupling_size_MHz": 2.76, "highest_NQR_line_MHz": 0.825}, "O2": {"Vzz_1e21_V_per_m2": -5.36, "asymmetry": 0.31, "Vzz_axis": "towards a neighbouring Cd", "isotope": "17O", "quadrupole_coupling_size_MHz": 3.32, "highest_NQR_line_MHz": 0.977}}}, "ground_state": {"method": "r²SCAN", "program": "dft", "energy_above_hull_meV_per_atom": 0, "magnetic_order": "none"}, "notes_on_the_results": {"notes": ["By Löwdin's projections, O1's p orbital along the axis of Vzz holds 1.61 electrons, and the two across it 1.78 each on average; O2's p orbital along the axis of Vzz holds 1.81 electrons, and the two across it 1.64 each on average. These counts move charge from anions to cations, so they compare only between sites with like neighbours, and to about 0.03 electron. In our tests an imbalance of under 0.2 electron followed the gradient poorly.", "Where the asymmetry is near 1, Vzz's sign and axis say little."]}, "run_times": {"this_property": ["r²SCAN single point with electric field gradients (14 atoms, 210 k-points): 29 s on 4 vCPUs (Intel Xeon).", "r²SCAN single point (14 atoms, 210 k-points): 41 s on 4 vCPUs (Intel Xeon).", "Together these used 4.7 vCPU-minutes."]}}